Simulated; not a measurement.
{"formula": "Ca3Mn2Si4O14", "space_group": "C2/c", "property": "infrared spectrum", "method": {"name": "r²SCAN+U (U = 1.7 eV on Mn), from the harmonic vibrations at Γ and the Born charges, with those charges from Berry phases, and with the electronic permittivity in HSE06", "program": "dft", "known_error": "In our tests of r²SCAN on 200 measured infrared and Raman lines of 41 crystals, half of the frequencies were within 1.6% and nine in ten within 7%, soft ones worst, but no intensity was compared with a measurement; none of those tests was on a magnet."}, "notes": ["In our tests HSE06's electronic permittivity was 5% below the measured one in MnO, and 7 to 25% below PBEsol+U's in four oxides.", "By symmetry, the optical modes are 32Ag + 34Bg, seen in Raman spectra alone; and 34Au + 35Bu, seen in infrared spectra alone.", "Only a few kinds of bond are examined in naming a mode's motion, so it may also stretch others.", "The lines are at their harmonic, transverse frequencies. Stability away from Γ wasn't calculated. Intensities are areas, averaged over directions and for a mole of the formula as it's written. A relative one has the largest as 100, and is null where symmetry forbids the line. Brackets give the direction of the field that is absorbed. Only the main shares of the kinetic energy are given.", "The remaining notes are on the crystal's structure and ground state.", "The measured crystal that matches it was made under high pressure, and may be only metastable at normal pressure.", "In our tests on oxides, the gap in r²SCAN with a U missed measured ones by 0.5 eV on average, and was about as often too wide as too narrow.", "r²SCAN+U can choose the wrong magnetic order, or give one to a crystal that really has none."], "caution": "The crystal's structure or ground state is in some doubt; see the notes after the results.", "values": {"infrared_active_lines": 69, "strongest_line_cm-1": 926, "its_intensity_km_per_mol": 1764, "total_intensity_km_per_mol": 17123, "highest_polar_longitudinal_frequency_cm-1": 1089, "lines": [{"frequency_cm-1": 75, "symmetry": "Bu (⊥ b)", "relative_intensity": 13, "raman_active": false, "kinetic_energy": "Ca 68%, O 24%"}, {"frequency_cm-1": 84, "symmetry": "Bg", "relative_intensity": null, "raman_active": true, "kinetic_energy": "Ca 75%, O 20%"}, {"frequency_cm-1": 103, "symmetry": "Ag", "relative_intensity": null, "raman_active": true, "kinetic_energy": "O 57%, Si 29%"}, {"frequency_cm-1": 116, "symmetry": "Bu (⊥ b)", "relative_intensity": 3, "raman_active": false, "kinetic_energy": "O 58%, Ca 29%"}, {"frequency_cm-1": 126, "symmetry": "Bg", "relative_intensity": null, "raman_active": true, "kinetic_energy": "O 61%, Ca 20%, Si 19%"}, {"frequency_cm-1": 130, "symmetry": "Au (∥ b)", "relative_intensity": 4, "raman_active": false, "kinetic_energy": "Ca 49%, O 34%"}, {"frequency_cm-1": 131, "symmetry": "Bg", "relative_intensity": null, "raman_active": true, "kinetic_energy": "O 41%, Mn 29%, Ca 21%"}, {"frequency_cm-1": 138, "symmetry": "Ag", "relative_intensity": null, "raman_active": true, "kinetic_energy": "Ca 79%, O 16%"}, {"frequency_cm-1": 142, "symmetry": "Bu (⊥ b)", "relative_intensity": 1, "raman_active": false, "kinetic_energy": "O 42%, Mn 31%, Ca 21%"}, {"frequency_cm-1": 146, "symmetry": "Bg", "relative_intensity": null, "raman_active": true, "kinetic_energy": "O 51%, Ca 27%, Si 21%"}, {"frequency_cm-1": 147, "symmetry": "Bu (⊥ b)", "relative_intensity": 5, "raman_active": false, "kinetic_energy": "Mn 41%, O 30%, Ca 25%"}, {"frequency_cm-1": 152, "symmetry": "Au (∥ b)", "relative_intensity": 2, "raman_active": false, "kinetic_energy": "Ca 39%, O 33%, Mn 16%"}, {"frequency_cm-1": 155, "symmetry": "Bg", "relative_intensity": null, "raman_active": true, "kinetic_energy": "Ca 77%"}, {"frequency_cm-1": 157, "symmetry": "Bu (⊥ b)", "relative_intensity": 0, "raman_active": false, "kinetic_energy": "Ca 52%, O 23%, Mn 20%"}, {"frequency_cm-1": 157, "symmetry": "Ag", "relative_intensity": null, "raman_active": true, "kinetic_energy": "O 54%, Si 20%"}, {"frequency_cm-1": 166, "symmetry": "Au (∥ b)", "relative_intensity": 6, "raman_active": false, "kinetic_energy": "Ca 43%, O 41%"}, {"frequency_cm-1": 169, "symmetry": "Ag", "relative_intensity": null, "raman_active": true, "kinetic_energy": "Ca 52%, O 33%"}, {"frequency_cm-1": 169, "symmetry": "Bg", "relative_intensity": null, "raman_active": true, "kinetic_energy": "Mn 45%, O 39%"}, {"frequency_cm-1": 171, "symmetry": "Au (∥ b)", "relative_intensity": 0, "raman_active": false, "kinetic_energy": "Ca 49%, O 23%, Mn 22%"}, {"frequency_cm-1": 173, "symmetry": "Ag", "relative_intensity": null, "raman_active": true, "kinetic_energy": "O 40%, Mn 26%, Ca 22%"}, {"frequency_cm-1": 177, "symmetry": "Bg", "relative_intensity": null, "raman_active": true, "kinetic_energy": "O 52%, Mn 18%, Ca 15%"}, {"frequency_cm-1": 180, "symmetry": "Bu (⊥ b)", "relative_intensity": 3, "raman_active": false, "kinetic_energy": "O 49%, Ca 24%, Si 18%"}, {"frequency_cm-1": 181, "symmetry": "Au (∥ b)", "relative_intensity": 1, "raman_active": false, "kinetic_energy": "O 49%, Si 21%, Mn 17%"}, {"frequency_cm-1": 187, "symmetry": "Bu (⊥ b)", "relative_intensity": 0, "raman_active": false, "kinetic_energy": "O 42%, Mn 28%, Ca 22%"}, {"frequency_cm-1": 187, "symmetry": "Bg", "relative_intensity": null, "raman_active": true, "kinetic_energy": "O 71%, Si 16%"}, {"frequency_cm-1": 190, "symmetry": "Ag", "relative_intensity": null, "raman_active": true, "kinetic_energy": "O 52%, Ca 27%, Si 20%"}, {"frequency_cm-1": 195, "symmetry": "Bg", "relative_intensity": null, "raman_active": true, "kinetic_energy": "O 55%, Ca 27%"}, {"frequency_cm-1": 198, "symmetry": "Au (∥ b)", "relative_intensity": 1, "raman_active": false, "kinetic_energy": "O 37%, Ca 23%, Si 21%"}, {"frequency_cm-1": 202, "symmetry": "Ag", "relative_intensity": null, "raman_active": true, "kinetic_energy": "O 60%, Ca 32%"}, {"frequency_cm-1": 203, "symmetry": "Au (∥ b)", "relative_intensity": 0, "raman_active": false, "kinetic_energy": "O 42%, Mn 37%"}, {"frequency_cm-1": 211, "symmetry": "Bu (⊥ b)", "relative_intensity": 14, "raman_active": false, "kinetic_energy": "Ca 50%, Mn 29%, O 19%"}, {"frequency_cm-1": 214, "symmetry": "Au (∥ b)", "relative_intensity": 2, "raman_active": false, "kinetic_energy": "O 52%, Ca 26%, Mn 20%"}, {"frequency_cm-1": 215, "symmetry": "Ag", "relative_intensity": null, "raman_active": true, "kinetic_energy": "Ca 48%, O 41%"}, {"frequency_cm-1": 217, "symmetry": "Bg", "relative_intensity": null, "raman_active": true, "kinetic_energy": "Ca 62%, O 32%"}, {"frequency_cm-1": 225, "symmetry": "Au (∥ b)", "relative_intensity": 0, "raman_active": false, "kinetic_energy": "O 40%, Mn 29%, Ca 23%"}, {"frequency_cm-1": 226, "symmetry": "Bu (⊥ b)", "relative_intensity": 16, "raman_active": false, "kinetic_energy": "Ca 39%, Mn 26%, O 21%"}, {"frequency_cm-1": 232, "symmetry": "Ag", "relative_intensity": null, "raman_active": true, "kinetic_energy": "O 68%, Ca 17%"}, {"frequency_cm-1": 240, "symmetry": "Bg", "relative_intensity": null, "raman_active": true, "kinetic_energy": "O 52%, Ca 29%, Si 17%"}, {"frequency_cm-1": 240, "symmetry": "Au (∥ b)", "relative_intensity": 1, "raman_active": false, "kinetic_energy": "O 60%, Ca 20%"}, {"frequency_cm-1": 240, "symmetry": "Bu (⊥ b)", "relative_intensity": 5, "raman_active": false, "kinetic_energy": "O 48%, Mn 26%, Ca 23%"}, {"frequency_cm-1": 243, "symmetry": "Ag", "relative_intensity": null, "raman_active": true, "kinetic_energy": "Ca 61%, O 33%"}, {"frequency_cm-1": 251, "symmetry": "Bu (⊥ b)", "relative_intensity": 2, "raman_active": false, "kinetic_energy": "O 62%"}, {"frequency_cm-1": 257, "symmetry": "Bg", "relative_intensity": null, "raman_active": true, "kinetic_energy": "O 49%, Ca 25%"}, {"frequency_cm-1": 259, "symmetry": "Bu (⊥ b)", "relative_intensity": 34, "raman_active": false, "kinetic_energy": "O 46%, Ca 26%, Mn 15%"}, {"frequency_cm-1": 262, "symmetry": "Au (∥ b)", "relative_intensity": 0, "raman_active": false, "kinetic_energy": "O 50%, Ca 21%, Mn 16%"}, {"frequency_cm-1": 269, "symmetry": "Ag", "relative_intensity": null, "raman_active": true, "kinetic_energy": "O 89%"}, {"frequency_cm-1": 272, "symmetry": "Au (∥ b)", "relative_intensity": 18, "raman_active": false, "kinetic_energy": "O 66%, Ca 19%"}, {"frequency_cm-1": 274, "symmetry": "Bg", "relative_intensity": null, "raman_active": true, "kinetic_energy": "Ca 58%, O 33%"}, {"frequency_cm-1": 279, "symmetry": "Ag", "relative_intensity": null, "raman_active": true, "kinetic_energy": "O 83%"}, {"frequency_cm-1": 282, "symmetry": "Bu (⊥ b)", "relative_intensity": 0, "raman_active": false, "kinetic_energy": "O 60%, Mn 23%"}, {"frequency_cm-1": 284, "symmetry": "Bg", "relative_intensity": null, "raman_active": true, "kinetic_energy": "O 65%"}, {"frequency_cm-1": 289, "symmetry": "Au (∥ b)", "relative_intensity": 0, "raman_active": false, "kinetic_energy": "O 69%, Ca 21%"}, {"frequency_cm-1": 294, "symmetry": "Bu (⊥ b)", "relative_intensity": 3, "raman_active": false, "kinetic_energy": "O 55%, Mn 30%"}, {"frequency_cm-1": 296, "symmetry": "Au (∥ b)", "relative_intensity": 16, "raman_active": false, "kinetic_energy": "O 60%, Mn 28%"}, {"frequency_cm-1": 306, "symmetry": "Bg", "relative_intensity": null, "raman_active": true, "kinetic_energy": "O 81%"}, {"frequency_cm-1": 311, "symmetry": "Au (∥ b)", "relative_intensity": 5, "raman_active": false, "kinetic_energy": "O 60%, Mn 20%, Si 16%"}, {"frequency_cm-1": 312, "symmetry": "Bu (⊥ b)", "relative_intensity": 3, "raman_active": false, "kinetic_energy": "O 42%, Mn 32%, Ca 17%"}, {"frequency_cm-1": 321, "symmetry": "Ag", "relative_intensity": null, "raman_active": true, "kinetic_energy": "O 77%, Si 19%"}, {"frequency_cm-1": 330, "symmetry": "Bu (⊥ b)", "relative_intensity": 0, "raman_active": false, "kinetic_energy": "O 77%"}, {"frequency_cm-1": 331, "symmetry": "Bg", "relative_intensity": null, "raman_active": true, "kinetic_energy": "O 81%"}, {"frequency_cm-1": 333, "symmetry": "Ag", "relative_intensity": null, "raman_active": true, "kinetic_energy": "O 81%"}, {"frequency_cm-1": 343, "symmetry": "Bg", "relative_intensity": null, "raman_active": true, "kinetic_energy": "O 65%, Mn 17%"}, {"frequency_cm-1": 351, "symmetry": "Bu (⊥ b)", "relative_intensity": 10, "raman_active": false, "kinetic_energy": "O 78%"}, {"frequency_cm-1": 356, "symmetry": "Ag", "relative_intensity": null, "raman_active": true, "kinetic_energy": "O 72%"}, {"frequency_cm-1": 361, "symmetry": "Au (∥ b)", "relative_intensity": 0, "raman_active": false, "kinetic_energy": "O 70%"}, {"frequency_cm-1": 376, "symmetry": "Bu (⊥ b)", "relative_intensity": 8, "raman_active": false, "kinetic_energy": "O 53%, Mn 30%"}, {"frequency_cm-1": 384, "symmetry": "Au (∥ b)", "relative_intensity": 4, "raman_active": false, "kinetic_energy": "O 66%, Mn 22%"}, {"frequency_cm-1": 385, "symmetry": "Bu (⊥ b)", "relative_intensity": 10, "raman_active": false, "kinetic_energy": "O 69%"}, {"frequency_cm-1": 385, "symmetry": "Bg", "relative_intensity": null, "raman_active": true, "kinetic_energy": "O 75%, Si 18%"}, {"frequency_cm-1": 401, "symmetry": "Ag", "relative_intensity": null, "raman_active": true, "kinetic_energy": "O 72%, Si 26%"}, {"frequency_cm-1": 415, "symmetry": "Au (∥ b)", "relative_intensity": 16, "raman_active": false, "kinetic_energy": "O 77%, Si 19%"}, {"frequency_cm-1": 416, "symmetry": "Ag", "relative_intensity": null, "raman_active": true, "kinetic_energy": "O 84%"}, {"frequency_cm-1": 417, "symmetry": "Bu (⊥ b)", "relative_intensity": 6, "raman_active": false, "kinetic_energy": "O 86%"}, {"frequency_cm-1": 417, "symmetry": "Bg", "relative_intensity": null, "raman_active": true, "kinetic_energy": "O 94%"}, {"frequency_cm-1": 430, "symmetry": "Ag", "relative_intensity": null, "raman_active": true, "kinetic_energy": "O 88%"}, {"frequency_cm-1": 431, "symmetry": "Au (∥ b)", "relative_intensity": 19, "raman_active": false, "kinetic_energy": "O 80%"}, {"frequency_cm-1": 440, "symmetry": "Bg", "relative_intensity": null, "raman_active": true, "kinetic_energy": "O 61%, Si 33%"}, {"frequency_cm-1": 442, "symmetry": "Bu (⊥ b)", "relative_intensity": 44, "raman_active": false, "kinetic_energy": "O 62%, Si 27%"}, {"frequency_cm-1": 447, "symmetry": "Au (∥ b)", "relative_intensity": 2, "raman_active": false, "kinetic_energy": "O 86%"}, {"frequency_cm-1": 451, "symmetry": "Ag", "relative_intensity": null, "raman_active": true, "kinetic_energy": "O 69%, Si 22%"}, {"frequency_cm-1": 457, "symmetry": "Au (∥ b)", "relative_intensity": 4, "raman_active": false, "kinetic_energy": "O 71%, Si 17%"}, {"frequency_cm-1": 465, "symmetry": "Bu (⊥ b)", "relative_intensity": 7, "raman_active": false, "kinetic_energy": "O 71%, Si 21%"}, {"frequency_cm-1": 468, "symmetry": "Bg", "relative_intensity": null, "raman_active": true, "kinetic_energy": "O 81%, Si 16%"}, {"frequency_cm-1": 482, "symmetry": "Bu (⊥ b)", "relative_intensity": 6, "raman_active": false, "kinetic_energy": "O 83%, Si 17%"}, {"frequency_cm-1": 488, "symmetry": "Bg", "relative_intensity": null, "raman_active": true, "kinetic_energy": "O 81%, Si 19%"}, {"frequency_cm-1": 497, "symmetry": "Au (∥ b)", "relative_intensity": 58, "raman_active": false, "kinetic_energy": "O 68%, Si 29%"}, {"frequency_cm-1": 497, "symmetry": "Ag", "relative_intensity": null, "raman_active": true, "kinetic_energy": "O 66%, Si 32%"}, {"frequency_cm-1": 502, "symmetry": "Bg", "relative_intensity": null, "raman_active": true, "kinetic_energy": "O 74%, Si 21%"}, {"frequency_cm-1": 505, "symmetry": "Bu (⊥ b)", "relative_intensity": 4, "raman_active": false, "kinetic_energy": "O 74%, Si 16%"}, {"frequency_cm-1": 530, "symmetry": "Ag", "relative_intensity": null, "raman_active": true, "kinetic_energy": "O 72%, Si 25%"}, {"frequency_cm-1": 532, "symmetry": "Au (∥ b)", "relative_intensity": 0, "raman_active": false, "kinetic_energy": "O 67%, Si 30%"}, {"frequency_cm-1": 545, "symmetry": "Bu (⊥ b)", "relative_intensity": 58, "raman_active": false, "kinetic_energy": "O 81%"}, {"frequency_cm-1": 552, "symmetry": "Bg", "relative_intensity": null, "raman_active": true, "kinetic_energy": "O 82%"}, {"frequency_cm-1": 553, "symmetry": "Au (∥ b)", "relative_intensity": 3, "raman_active": false, "kinetic_energy": "O 83%"}, {"frequency_cm-1": 560, "symmetry": "Ag", "relative_intensity": null, "raman_active": true, "kinetic_energy": "O 91%"}, {"frequency_cm-1": 567, "symmetry": "Bu (⊥ b)", "relative_intensity": 1, "raman_active": false, "kinetic_energy": "O 74%, Si 20%"}, {"frequency_cm-1": 571, "symmetry": "Bg", "relative_intensity": null, "raman_active": true, "kinetic_energy": "O 74%, Si 21%"}, {"frequency_cm-1": 583, "symmetry": "Ag", "relative_intensity": null, "raman_active": true, "kinetic_energy": "O 85%"}, {"frequency_cm-1": 602, "symmetry": "Au (∥ b)", "relative_intensity": 13, "raman_active": false, "kinetic_energy": "O 83%, Mn 15%"}, {"frequency_cm-1": 622, "symmetry": "Bu (⊥ b)", "relative_intensity": 51, "raman_active": false, "kinetic_energy": "O 76%, Mn 23%"}, {"frequency_cm-1": 640, "symmetry": "Bg", "relative_intensity": null, "raman_active": true, "kinetic_energy": "O 88%"}, {"frequency_cm-1": 642, "symmetry": "Ag", "relative_intensity": null, "raman_active": true, "kinetic_energy": "O 92%"}, {"frequency_cm-1": 648, "symmetry": "Au (∥ b)", "relative_intensity": 2, "raman_active": false, "kinetic_energy": "O 71%, Mn 25%"}, {"frequency_cm-1": 664, "symmetry": "Au (∥ b)", "relative_intensity": 1, "raman_active": false, "kinetic_energy": "O 72%, Si 26%"}, {"frequency_cm-1": 672, "symmetry": "Bu (⊥ b)", "relative_intensity": 4, "raman_active": false, "kinetic_energy": "O 52%, Si 47%"}, {"frequency_cm-1": 676, "symmetry": "Ag", "relative_intensity": null, "raman_active": true, "kinetic_energy": "O 74%, Si 25%"}, {"frequency_cm-1": 679, "symmetry": "Bg", "relative_intensity": null, "raman_active": true, "kinetic_energy": "O 57%, Si 40%"}, {"frequency_cm-1": 722, "symmetry": "Bu (⊥ b)", "relative_intensity": 22, "raman_active": false, "kinetic_energy": "O 62%, Si 35%"}, {"frequency_cm-1": 731, "symmetry": "Bg", "relative_intensity": null, "raman_active": true, "kinetic_energy": "O 70%, Si 29%"}, {"frequency_cm-1": 746, "symmetry": "Au (∥ b)", "relative_intensity": 5, "raman_active": false, "kinetic_energy": "Si 68%, O 31%", "motion": "stretches Si–O"}, {"frequency_cm-1": 751, "symmetry": "Ag", "relative_intensity": null, "raman_active": true, "kinetic_energy": "Si 68%, O 31%", "motion": "stretches Si–O"}, {"frequency_cm-1": 883, "symmetry": "Ag", "relative_intensity": null, "raman_active": true, "kinetic_energy": "O 81%, Si 19%", "motion": "stretches Si–O"}, {"frequency_cm-1": 893, "symmetry": "Au (∥ b)", "relative_intensity": 17, "raman_active": false, "kinetic_energy": "O 84%, Si 16%", "motion": "stretches Si–O"}, {"frequency_cm-1": 901, "symmetry": "Ag", "relative_intensity": null, "raman_active": true, "kinetic_energy": "O 77%, Si 23%", "motion": "stretches Si–O"}, {"frequency_cm-1": 902, "symmetry": "Bg", "relative_intensity": null, "raman_active": true, "kinetic_energy": "O 66%, Si 34%", "motion": "stretches Si–O"}, {"frequency_cm-1": 903, "symmetry": "Au (∥ b)", "relative_intensity": 73, "raman_active": false, "kinetic_energy": "O 77%, Si 23%", "motion": "stretches Si–O"}, {"frequency_cm-1": 905, "symmetry": "Bu (⊥ b)", "relative_intensity": 57, "raman_active": false, "kinetic_energy": "O 65%, Si 35%", "motion": "stretches Si–O"}, {"frequency_cm-1": 926, "symmetry": "Bu (⊥ b)", "relative_intensity": 100, "raman_active": false, "kinetic_energy": "O 66%, Si 34%", "motion": "stretches Si–O"}, {"frequency_cm-1": 936, "symmetry": "Bg", "relative_intensity": null, "raman_active": true, "kinetic_energy": "O 61%, Si 39%", "motion": "stretches Si–O"}, {"frequency_cm-1": 963, "symmetry": "Bu (⊥ b)", "relative_intensity": 14, "raman_active": false, "kinetic_energy": "O 70%, Si 30%", "motion": "stretches Si–O"}, {"frequency_cm-1": 970, "symmetry": "Bu (⊥ b)", "relative_intensity": 4, "raman_active": false, "kinetic_energy": "O 77%, Si 23%", "motion": "stretches Si–O"}, {"frequency_cm-1": 970, "symmetry": "Bg", "relative_intensity": null, "raman_active": true, "kinetic_energy": "O 65%, Si 35%", "motion": "stretches Si–O"}, {"frequency_cm-1": 972, "symmetry": "Au (∥ b)", "relative_intensity": 3, "raman_active": false, "kinetic_energy": "O 67%, Si 33%", "motion": "stretches Si–O"}, {"frequency_cm-1": 974, "symmetry": "Ag", "relative_intensity": null, "raman_active": true, "kinetic_energy": "O 80%, Si 20%", "motion": "stretches Si–O"}, {"frequency_cm-1": 975, "symmetry": "Bg", "relative_intensity": null, "raman_active": true, "kinetic_energy": "O 76%, Si 23%", "motion": "stretches Si–O"}, {"frequency_cm-1": 985, "symmetry": "Au (∥ b)", "relative_intensity": 45, "raman_active": false, "kinetic_energy": "O 75%, Si 25%", "motion": "stretches Si–O"}, {"frequency_cm-1": 988, "symmetry": "Ag", "relative_intensity": null, "raman_active": true, "kinetic_energy": "O 68%, Si 32%", "motion": "stretches Si–O"}, {"frequency_cm-1": 990, "symmetry": "Bu (⊥ b)", "relative_intensity": 76, "raman_active": false, "kinetic_energy": "O 67%, Si 33%", "motion": "stretches Si–O"}, {"frequency_cm-1": 994, "symmetry": "Bg", "relative_intensity": null, "raman_active": true, "kinetic_energy": "O 77%, Si 23%", "motion": "stretches Si–O"}, {"frequency_cm-1": 1001, "symmetry": "Ag", "relative_intensity": null, "raman_active": true, "kinetic_energy": "O 58%, Si 42%", "motion": "stretches Si–O"}, {"frequency_cm-1": 1005, "symmetry": "Au (∥ b)", "relative_intensity": 3, "raman_active": false, "kinetic_energy": "O 63%, Si 37%", "motion": "stretches Si–O"}, {"frequency_cm-1": 1015, "symmetry": "Bu (⊥ b)", "relative_intensity": 63, "raman_active": false, "kinetic_energy": "O 57%, Si 43%", "motion": "stretches Si–O"}, {"frequency_cm-1": 1034, "symmetry": "Ag", "relative_intensity": null, "raman_active": true, "kinetic_energy": "O 58%, Si 42%", "motion": "stretches Si–O"}, {"frequency_cm-1": 1040, "symmetry": "Au (∥ b)", "relative_intensity": 0, "raman_active": false, "kinetic_energy": "O 56%, Si 43%", "motion": "stretches Si–O"}, {"frequency_cm-1": 1056, "symmetry": "Bg", "relative_intensity": null, "raman_active": true, "kinetic_energy": "O 53%, Si 47%", "motion": "stretches Si–O"}]}, "structure": {"cell": {"a": 16.909, "b": 7.645, "c": 10.04, "beta": 123.01}, "sites": [["Ca", "4e", 0, 0.342, 0.25], ["Ca", "8f", 0.1971, 0.0331, 0.459], ["Mn", "4a", 0, 0, 0], ["Mn", "4e", 0, 0.7859, 0.25], ["Si", "8f", 0.1265, 0.3414, 0.6452], ["Si", "8f", 0.1774, 0.2878, 0.1577], ["O", "8f", 0.0519, 0.4045, 0.6873], ["O", "8f", 0.0659, 0.0385, 0.7177], ["O", "8f", 0.0873, 0.2088, 0.4974], ["O", "8f", 0.1028, 0.1608, 0.0175], ["O", "8f", 0.1666, 0.4903, 0.0924], ["O", "8f", 0.1821, 0.289, 0.321], ["O", "8f", 0.2207, 0.2739, 0.8156]], "relaxed_in": "r²SCAN+U (U = 1.7 eV on Mn)", "starting_structure": "a measured one from the Crystallography Open Database"}, "ground_state": {"method": "r²SCAN+U", "program": "dft", "energy_above_hull_meV_per_atom": 7, "magnetic_order": "ferromagnetic", "kind_of_order_is_decided_in_this_method": false}, "notes_on_the_results": {"notes": ["The Born charges, as means over directions and each element's atoms, are 2.50 for Ca, 3.02 for Mn, 3.25 for Si and −1.90 for O. A line's dipole needn't follow from the mean Born charges, since their principal values run from 1.96 to 4.33 for Mn and from −3.14 to −1.08 for O.", "The remaining notes are on the crystal's structure and ground state.", "The magnetic order is undecided, since the lowest states are too close to rank with confidence."]}, "run_times": {"this_property": ["r²SCAN+U finite-difference Γ-point phonons with their ground state (46 atoms, 36 k-points, spin-polarised): 37 min on 16 vCPUs (AMD EPYC).", "r²SCAN+U single point with Berry-phase polarisation, 70 runs (46 atoms, 4×4×4 k-mesh, spin-polarised): 56 s to 2.7 min each on 16 vCPUs, summing to 98 min.", "HSE06 single point (46 atoms, 12 k-points, spin-polarised): 9.1 min on 16 vCPUs (AMD EPYC).", "HSE06 DFPT permittivity and Born charges with their ground state (46 atoms, 12 k-points, further k-points of its own for the field's response, spin-polarised): 11 min on 32 vCPUs (AMD EPYC).", "Together these used 44 vCPU-hours."]}}